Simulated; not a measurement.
{"formula": "Mg2SnSiN4", "space_group": "I-42m", "property": "relaxed structure and formation energy", "method": {"name": "r²SCAN", "program": "dft", "known_error": "On compounds other than oxides and halides in our tests, it missed measured formation enthalpies by 0.06 eV per atom and volumes by 1.6% on average. Its competing phases and elements may have used any of our builds. Put on one zero, their energies agreed within 0.13 meV per atom in nine of ten, but about one magnetic run in fifty ended in another state."}, "notes": ["A learned potential took the relaxation's first steps, and DFT finished it. No distortion of lower symmetry was looked for, except any that an order of spins or orbitals brings, so the crystal may be unstable against one.", "The values with spin–orbit coupling rest on a further run, with no atom moved. All the others leave it out.", "The hull is built from a list of measured and predicted phases of these elements, in the same method. Most of those were relaxed by a learned potential and then loosely by DFT, which in a few left the potential's cell as it was.", "The formation energy is relative to hcp Mg, grey Sn, diamond Si and N₂ molecules.", "Our list of phases has no other structure of this formula, so none was compared.", "The gap in r²SCAN is typically 20 to 30% too narrow, by our tests."], "structure": {"cell": {"a": 4.511, "c": 9.482}, "sites": [["Mg", "4d", 0, 0.5, 0.25], ["Sn", "2a", 0, 0, 0], ["Si", "2b", 0, 0, 0.5], ["N", "8i", 0.2196, 0.2196, 0.3866]], "relaxed_in": "r²SCAN", "before_relaxation": {"source": "a calculated one from the Alexandria database", "space_group": "I-42m", "cell": {"a": 4.548, "c": 9.579}, "sites": [["Mg", "4d", 0, 0.5, 0.25], ["Sn", "2a", 0, 0, 0], ["Si", "2b", 0, 0, 0.5], ["N", "8i", 0.2189, 0.2189, 0.3864]]}}, "values": {"formation_energy_eV_per_atom": -0.86, "energy_above_hull_meV_per_atom": 74, "cohesive_energy_eV_per_atom": 4.67, "band_gap_eV": 1.82, "gap_is_direct": false, "least_direct_gap_eV": 2.35, "density_g_per_cm3": 4.33, "volume_Å3_per_atom": 12.06, "magnetic_order": "none", "formation_energy_with_spin_orbit_eV_per_atom": -0.859, "band_gap_with_spin_orbit_eV": 1.82, "least_direct_gap_with_spin_orbit_eV": 2.35, "dimensions_of_bonding": 3, "is_polar": false, "nearest_neighbours_Å": {"Si–N": 1.77, "Mg–N": 2.06, "Sn–N": 2.09}, "neighbours": {"Mg": "4 N at 2.06 Å [MgN₄ tetrahedron, angles 102 to 113°]", "Sn": "4 N at 2.09 Å [SnN₄ tetrahedron, angles 105 to 118°]", "Si": "4 N at 1.77 Å [SiN₄ tetrahedron, angles 105 to 112°]", "N": "1 Si at 1.77 Å, 2 Mg at 2.06 Å and 1 Sn at 2.09 Å"}, "shortest_distances_of_other_pairs_Å": {"Mg–Mg": 3.19, "Sn–Si": 3.19, "Mg–Sn": 3.27, "Mg–Si": 3.27}, "lowest_mixture_of_other_formulas": [{"formula": "MgSiN2", "space_group": "Pna2_1", "share_of_atoms": 0.5, "formation_energy_eV_per_atom": -1.369, "structure_is_from": "the Materials Project"}, {"formula": "MgSnN2", "space_group": "Pna2_1", "share_of_atoms": 0.5, "formation_energy_eV_per_atom": -0.501, "structure_is_from": "the Materials Project"}], "energy_above_that_mixture_meV_per_atom": 74}, "notes_on_the_results": {"notes": ["Through its 4 N, Mg shares corners with 4 Mg (Mg–N–Mg 101°), 4 Sn and 4 Si. Through its 4 N, Sn shares corners with 8 Mg and 4 Si. Through its 4 N, Si shares corners with 8 Mg and 4 Sn.", "No moments survive from a start with parallel spins.", "The band gap is indirect, from the zone-boundary point k = (0.5, 0.5, 0) to Γ. The least direct gap lies at Γ. Here k is in the reciprocal axes of the conventional cell."]}, "run_times": {"relaxation_and_ground_state": ["The learned potential PET-MAD, first guess at the structure, which DFT may not use (8 atoms): 17 s on 4 vCPUs (Intel Xeon).", "r²SCAN single point, 3 runs (8 atoms): from 3 s (75 k-points) to 8 s (5×5×5 k-mesh, spin-polarised) on 4 vCPUs (Intel Xeon 6975P-C), summing to 18 s.", "r²SCAN relaxation (8 atoms, 5×5×5 k-mesh, 6 steps): 6 s on 4 vCPUs (AMD EPYC 9R45).", "r²SCAN single point with band energies, 2 runs (8 atoms, 5×5×5 k-mesh): 4 s (bands at 7 k-points) and 12 s (bands at 70 k-points) on 4 vCPUs (Intel Xeon 6975P-C).", "r²SCAN+SOC single point with band energies (8 atoms, 75 k-points, bands at 9 k-points): 4 s on 4 vCPUs (AMD EPYC 9R45).", "Together these used 4.1 vCPU-minutes."]}}